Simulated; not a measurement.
{"formula": "Rh3Bi14", "space_group": "Fddd", "property": "orbital make-up of the electronic states", "method": {"name": "r²SCAN+rVV10, with Löwdin's projections of the states", "program": "our DFT code", "known_error": "In our tests on 61 crystals, our DFT code and VASP agreed within 0.05 eV on a centre and 1 point on a share nine times in ten, but another choice of orbitals often changes a share by 10 to 60% of itself, and typically moves a centre by 0.1 eV, or by 0.3 for an early metal's d and 0.7 for a metal's p."}, "notes": ["Our DFT code projects the states on free atoms' orbitals, made orthogonal by Löwdin's method, and our own script averages over energy, so counts and shares are approximate.", "A shell's centre is the mean energy of the middle 80% of its filled states, over all its element's atoms, and its marks are the means around their 10% and 90% points. Its count includes its share of the bonds, so a formally empty shell has one too.", "Energies are from the Fermi level, and states are counted down to −12 eV, or −17 for Bi 6s and Bi 6p. A shell may have gaps between its marks, so its centre is a mean and needn't be a level. Weight in a distant band can pull a mark far out, and the centre too.", "Densities of states are of both spins, and are converged to about 5%, except beside narrow peaks and in dips. Those at the Fermi level are averaged over about 0.1 eV, so beside a steep edge they take in its tail.", "The rest of the states lies in shells that aren't named, such as most elements' outer s, or in no orbital, as between the atoms. Most metals' empty p shells aren't projected on, so their neighbours' counts and shares take in part of that weight.", "These states are calculated without spin–orbit coupling, which would split Bi 6p."], "values": {"filled_shells": {"Rh 4d": {"electrons_per_atom": 8.5, "centre_eV": -2.57, "lower_mark_eV": -4.2, "upper_mark_eV": -1.3}, "Bi 6s": {"electrons_per_atom": 1.9, "centre_eV": -10.93, "lower_mark_eV": -12.8, "upper_mark_eV": -5.7}, "Bi 6p": {"electrons_per_atom": 3.0, "centre_eV": -3.02, "lower_mark_eV": -7.1, "upper_mark_eV": -0.8}}, "states_at_the_fermi_level_per_eV_per_atom": 0.43, "mean_states_per_eV_per_atom_in_ranges_from_the_fermi_level": {"−1.5 to 0 eV": 0.54, "−0.3 to 0 eV": 0.4, "0 to 0.3 eV": 0.44, "0 to 1.5 eV": 0.47}, "shares_at_the_fermi_level_percent": {"Bi 6p": 72, "Rh 4d": 18, "Bi 6s": 7, "the rest": 3}, "states_at_the_fermi_level_per_eV_per_atom_of_its_element": {"Rh 4d": 0.44, "Bi 6s": 0.038, "Bi 6p": 0.37}}, "structure": {"origin_choice": 2, "cell": {"a": 6.863, "b": 17.493, "c": 31.821}, "sites": [["Rh", "8a", 0.125, 0.125, 0.125], ["Rh", "16c", 0, 0, 0], ["Bi", "16f", 0.125, 0.4038, 0.125], ["Bi", "32h", 0.0061, 0.256, 0.4279], ["Bi", "32h", 0.0717, 0.3163, 0.9277], ["Bi", "32h", 0.0903, 0.3435, 0.5162]], "relaxed_in": "r²SCAN+rVV10", "starting_structure": "a calculated one from the Materials Project"}, "ground_state": {"method": "r²SCAN+rVV10", "program": "our DFT code", "energy_above_hull_meV_per_atom": 29, "magnetic_order": "none"}, "notes_on_the_results": {"notes": ["Within 1.5 eV of the Fermi level the density of states, per eV and atom and averaged over about 0.1 eV, is highest (0.90) at the lower end of that range. Within 1.5 eV of the Fermi level it is lowest (0.39) at −0.25 eV."]}, "run_times": {"this_property": ["Our DFT code, r²SCAN+rVV10 single point with density of states (34 atoms, 6×6×6 k-mesh, 11×11×11 k-mesh for the density of states): 12 min on 16 vCPUs (AMD EPYC)."]}}